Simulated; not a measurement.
{"formula": "TaVPt14", "space_group": "P4/mmm", "property": "relaxed structure and formation energy", "method": {"name": "r²SCAN", "program": "our DFT code", "known_error": "On magnetic metals in our tests, it missed measured formation enthalpies by 0.08 eV per atom and volumes by 2% on average. Its competing phases and elements may have used any of our builds. Put on one zero, their energies agreed within 0.13 meV per atom in nine of ten, but about one magnetic run in fifty ended in another state."}, "notes": ["A learned potential took the relaxation's first steps, and DFT finished it. No distortion of lower symmetry was looked for, except any that an order of spins or orbitals brings, so the crystal may be unstable against one.", "The values with spin–orbit coupling rest on a further run, with no atom moved and the spins started along c. All the others leave it out. In our tests on six compounds, our DFT code and VASP differed by 0.01 eV per atom on average in the coupling's effect on the formation energy.", "The hull is built from a list of measured and predicted phases of these elements, in the same method. Most of those were relaxed by a learned potential and then loosely by DFT, which in a few left the potential's cell as it was.", "In our tests the cohesive energies of 22 transition metals missed by 0.4 eV per atom on average, and a compound carries its elements' errors in proportion.", "The states at the Fermi level are averaged over about 0.1 eV.", "A label such as Pt1 counts that element's sites, in the structure's order.", "The formation energy is relative to bcc Ta, bcc V and fcc Pt.", "Our list of phases has no other structure of this formula, so none was compared.", "r²SCAN can give a metal moments that are too large, or that the real one lacks, and can choose the wrong order."], "structure": {"cell": {"a": 5.545, "c": 7.929}, "sites": [["Ta", "1a", 0, 0, 0], ["V", "1c", 0.5, 0.5, 0], ["Pt", "1b", 0, 0, 0.5], ["Pt", "1d", 0.5, 0.5, 0.5], ["Pt", "2e", 0, 0.5, 0.5], ["Pt", "2f", 0, 0.5, 0], ["Pt", "8r", 0.2512, 0.2512, 0.241]], "relaxed_in": "r²SCAN", "before_relaxation": {"source": "a calculated one from the Alexandria database", "space_group": "P4/mmm", "cell": {"a": 5.622, "c": 7.874}, "sites": [["Ta", "1a", 0, 0, 0], ["V", "1c", 0.5, 0.5, 0], ["Pt", "1b", 0, 0, 0.5], ["Pt", "1d", 0.5, 0.5, 0.5], ["Pt", "2e", 0, 0.5, 0.5], ["Pt", "2f", 0, 0.5, 0], ["Pt", "8r", 0.2518, 0.2518, 0.241]]}}, "values": {"formation_energy_eV_per_atom": -0.368, "energy_above_hull_meV_per_atom": 35, "cohesive_energy_eV_per_atom": 6.13, "band_gap_eV": 0.0, "states_at_fermi_level_per_eV_per_atom": 0.94, "unenhanced_sommerfeld_coefficient_mJ_per_K2_per_mol_of_atoms": 2.2, "density_g_per_cm3": 20.18, "volume_Å3_per_atom": 15.24, "magnetic_order": "antiferromagnetic", "kind_of_order_is_decided_in_this_method": true, "net_moment_μB_per_formula_unit": 0.0, "formation_energy_with_spin_orbit_eV_per_atom": -0.35, "band_gap_with_spin_orbit_eV": 0.0, "states_at_fermi_level_with_spin_orbit_per_eV_per_atom": 0.95, "dimensions_of_bonding": 3, "is_polar": false, "nearest_neighbours_Å": {"V–Pt": 2.73, "Pt–Pt": 2.74, "Ta–Pt": 2.74}, "neighbours": {"Ta": "12 Pt (8 at 2.74 and 4 at 2.77 Å) [cuboctahedron]", "V": "12 Pt (8 at 2.73 and 4 at 2.77 Å) [cuboctahedron]", "Pt1, Pt2 and Pt3": "12 Pt at 2.77 to 2.85 Å [cuboctahedron]", "Pt4": "8 Pt at 2.74 Å, 2 Ta at 2.77 Å and 2 V at 2.77 Å [cuboctahedron]", "Pt5": "1 V at 2.73 Å, 10 Pt at 2.74 to 2.85 Å and 1 Ta at 2.74 Å [cuboctahedron]"}, "shortest_distances_of_other_pairs_Å": {"Ta–V": 3.92}, "lowest_mixture_of_other_formulas": [{"formula": "TaPt8", "space_group": "I4/mmm", "share_of_atoms": 0.562, "formation_energy_eV_per_atom": -0.445, "structure_is_by_analogy": true}, {"formula": "VPt5", "space_group": "Cmmm", "share_of_atoms": 0.25, "formation_energy_eV_per_atom": -0.39, "structure_is_from": "Alexandria"}, {"formula": "VPt8", "space_group": "I4/mmm", "share_of_atoms": 0.188, "formation_energy_eV_per_atom": -0.294, "structure_is_from": "the Materials Project"}], "energy_above_that_mixture_meV_per_atom": 35}, "run_times": {"relaxation_and_ground_state": ["The learned potential PET-OMat, first guess at the structure, which DFT may not use (16 atoms): 10 s on 4 vCPUs (AMD EPYC).", "Our DFT code, r²SCAN single point, 3 runs (16 atoms): from 18 s (245 k-points, light settings) to 37 s (192 k-points, spin-polarised, light settings) on 4 vCPUs (Intel Xeon), summing to 74 s.", "Our DFT code, r²SCAN single point, 12 runs (spin-polarised): from 16 s (16 atoms, 200 k-points, light settings) to 3.7 min (64 atoms, 64 k-points, light settings) on 16 vCPUs (Intel Xeon), summing to 12 min.", "Our DFT code, r²SCAN relaxation, 3 runs (spin-polarised, 4 steps): from 22 s (16 atoms, 150 k-points) to 3.2 min (32 atoms, 432 k-points) on 16 vCPUs (Intel Xeon), summing to 4.9 min.", "Our DFT code, r²SCAN single point with band energies (32 atoms, 432 k-points, bands at 69 k-points, spin-polarised): 3.0 min on 16 vCPUs (Intel Xeon).", "Our DFT code, r²SCAN single point with density of states (32 atoms, 36 k-points, 288-point k-mesh for the density of states, spin-polarised): 87 s on 16 vCPUs (Intel Xeon).", "Our DFT code, r²SCAN+SOC single point with density of states (32 atoms, 36 k-points, 288-point k-mesh for the density of states): 5.1 min on 16 vCPUs (Intel Xeon).", "Together these used 7.1 vCPU-hours."]}}